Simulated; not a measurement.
{"formula": "Mg2ZnP2", "space_group": "P3m1", "property": "electronic permittivity and Born charges", "method": {"name": "HSE06 perturbation theory, with the ions held, on the structure from r²SCAN", "program": "dft", "known_error": "In our tests of HSE06 on 19 crystals without moments, the electronic permittivity was typically 2% from the measured one, and at worst 35% too low."}, "notes": ["The indices and the reflectance, at normal incidence, hold well below the gap and above the vibrations, and the polarisability is by Clausius and Mossotti's relation. A single permittivity is a mean over directions, and the single index and the reflectance follow from the mean electronic permittivity. The principal indices are listed lowest first, and the birefringence is their spread.", "Tensors have x along a and y in the plane of a and b, and a Born tensor is that of the atom at its site's listed position, with a row for each direction of the field. An element's sites are numbered in the structure's order.", "The structure's stability wasn't tested in HSE06.", "The remaining notes are on the crystal's structure and ground state.", "The gap in r²SCAN is typically 20 to 30% too narrow, by our tests."], "caution": "Some of these results are doubtful; see the notes after them.", "structure": {"cell": {"a": 4.015, "c": 6.551}, "sites": [["Mg", "1a", 0, 0, 0], ["Mg", "1b", "1/3", "2/3", 0.3596], ["Zn", "1c", "2/3", "1/3", 0.7272], ["P", "1a", 0, 0, 0.6099], ["P", "1c", "2/3", "1/3", 0.1335]], "relaxed_in": "r²SCAN", "starting_structure": "a calculated one from the Materials Project"}, "values": {"electronic_permittivity": 9.07, "refractive_index": 3.01, "principal_refractive_indices": [2.984, 2.984, 3.067], "birefringence": 0.083, "reflectance_below_the_gap": 0.251, "electronic_polarisability_Å3_per_formula_unit": 15.9, "electronic_permittivity_tensor": [[8.9, 0, 0], [0, 8.9, 0], [0, 0, 9.41]], "born_charges_e": [{"site": "Mg1", "mean": 1.68, "tensor": [[1.73, 0, 0], [0, 1.73, 0], [0, 0, 1.59]]}, {"site": "Mg2", "mean": 2.8, "tensor": [[2.69, 0, 0], [0, 2.69, 0], [0, 0, 3.02]]}, {"site": "Zn", "mean": 1.9, "tensor": [[1.96, 0, 0], [0, 1.96, 0], [0, 0, 1.78]]}, {"site": "P1", "mean": -3.31, "tensor": [[-3.43, 0, 0], [0, -3.43, 0], [0, 0, -3.09]]}, {"site": "P2", "mean": -3.07, "tensor": [[-2.96, 0, 0], [0, -2.96, 0], [0, 0, -3.3]]}]}, "ground_state": {"method": "r²SCAN", "program": "dft", "energy_above_hull_meV_per_atom": 15, "magnetic_order": "none"}, "notes_on_the_results": {"notes": ["Where the gap without exact exchange is narrow or closed, as it is here, HSE06's electronic permittivity can be far off."]}, "run_times": {"this_property": ["HSE06 single point (5 atoms, 75 k-points): 8 s on 16 vCPUs (AMD EPYC).", "HSE06 DFPT permittivity and Born charges with their ground state (5 atoms, 75 k-points, 600-point k-mesh for the field's response in a reduced basis, 1,568-point k-mesh for the sum of the electric susceptibility, 18-point k-mesh for the exact exchange in that response): 4.8 min on 16 vCPUs (AMD EPYC).", "Together these used 79 vCPU-minutes."]}}